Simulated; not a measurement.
{"formula": "Rh6Ga5Al", "space_group": "Immm", "property": "Bader charges", "method": {"name": "r²SCAN, with Bader's analysis of the density", "program": "our DFT code", "known_error": "In our tests on over 100 crystals, our DFT code's and VASP's mean charges of an element differed by 0.01 e in the median, and by about 0.3 e at most, in perchlorates, where our DFT code's match a calculation with all the electrons."}, "notes": ["Sites are numbered by element in the order of the structure's list, and are given only where an element's atoms differ by 0.05 e or more.", "A Bader charge is not an oxidation state: in a salt it's usually smaller, and in an alloy it also counts how the atoms share the space.", "Our own script averages the atoms' charges, and gives any maximum of the density on a bond between two like atoms of a non-metal or metalloid to those atoms.", "Electrons between the atoms, as in an electride, count as an atom's unless the density has a maximum there."], "values": {"mean_charges_e": {"Rh": -0.89, "Ga": 0.66, "Al": 2.06}, "charges_of_unlike_sites_e": {"Rh1": -1.0, "Rh2": -0.84}, "mean_basin_volumes_Å3": {"Rh": 17.1, "Ga": 10.8, "Al": 5.2}}, "structure": {"cell": {"a": 4.241, "b": 5.988, "c": 12.728}, "sites": [["Rh", "4g", 0, 0.2499, 0], ["Rh", "8l", 0, 0.25, 0.3335], ["Ga", "2b", 0, 0.5, 0.5], ["Ga", "4i", 0, 0, 0.1671], ["Ga", "4j", 0.5, 0, 0.3353], ["Al", "2c", 0.5, 0.5, 0]], "relaxed_in": "r²SCAN", "starting_structure": "a calculated one from the Alexandria database"}, "ground_state": {"method": "r²SCAN", "program": "our DFT code", "energy_above_hull_meV_per_atom": 1, "magnetic_order": "none"}, "run_times": {"this_property": ["Our DFT code, r²SCAN single point with Bader charges (12 atoms, 540 k-points): 48 s on 4 vCPUs (AMD EPYC)."]}}